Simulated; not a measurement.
{"formula": "BaMg3TiN4", "space_group": "Cm", "property": "electric field gradients and quadrupole couplings", "method": {"name": "r²SCAN", "program": "dft", "known_error": "In our tests on 74 crystals, 83 quadrupole couplings of various elements lay typically 10% from the measured ones, and within 25% four times in five, though small ones can be far off."}, "notes": ["The gradients are for atoms at rest. Vzz is the tensor's principal value of largest size. A coupling is the size of eQVzz/h, for the isotope's tabulated quadrupole moment Q (Stone, IAEA, INDC(NDS)-0833, 2021). A site's number counts its element's sites in the structure's order.", "The remaining notes are on the crystal's structure and ground state.", "The gap in r²SCAN is typically 20 to 30% too narrow, by our tests."], "caution": "Some of these results are doubtful; see the notes after them.", "values": {"sites": {"Ba": {"Vzz_1e21_V_per_m2": -7.88, "asymmetry": 0.34, "isotope": "137Ba", "quadrupole_coupling_size_MHz": 45.0, "highest_NQR_line_MHz": 22.9}, "Mg1": {"Vzz_1e21_V_per_m2": 2.9, "asymmetry": 0.71, "isotope": "25Mg", "quadrupole_coupling_size_MHz": 14.0, "highest_NQR_line_MHz": 3.88}, "Mg2": {"Vzz_1e21_V_per_m2": 0.71, "asymmetry": 0.21, "isotope": "25Mg", "quadrupole_coupling_size_MHz": 3.41, "highest_NQR_line_MHz": 1.01}, "Mg3": {"Vzz_1e21_V_per_m2": 2.95, "asymmetry": 0.48, "isotope": "25Mg", "quadrupole_coupling_size_MHz": 14.2, "highest_NQR_line_MHz": 4.08}, "Ti": {"Vzz_1e21_V_per_m2": 4.59, "asymmetry": 0.34, "isotope": "49Ti", "quadrupole_coupling_size_MHz": 27.4, "highest_NQR_line_MHz": 5.81}, "N1": {"Vzz_1e21_V_per_m2": 1.21, "asymmetry": 0.8, "Vzz_axis": "at 49° to its shortest bond (to Mg)", "isotope": "14N", "quadrupole_coupling_size_MHz": 0.598, "highest_NQR_line_MHz": 0.569}, "N2": {"Vzz_1e21_V_per_m2": -0.94, "asymmetry": 0.86, "Vzz_axis": "along b", "isotope": "14N", "quadrupole_coupling_size_MHz": 0.462, "highest_NQR_line_MHz": 0.446}, "N3": {"Vzz_1e21_V_per_m2": -0.93, "asymmetry": 0.98, "isotope": "14N", "quadrupole_coupling_size_MHz": 0.461, "highest_NQR_line_MHz": 0.459}, "N4": {"Vzz_1e21_V_per_m2": 1.81, "asymmetry": 0.74, "Vzz_axis": "at 89° to its shortest bond (to Ti)", "isotope": "14N", "quadrupole_coupling_size_MHz": 0.893, "highest_NQR_line_MHz": 0.836}}}, "structure": {"cell": {"a": 11.807, "b": 3.516, "c": 8.434, "beta": 134.28}, "sites": [["Ba", "2a", 0, 0, 0], ["Mg", "2a", 0.1848, 0, 0.5553], ["Mg", "2a", 0.3748, 0, 0.1948], ["Mg", "2a", 0.651, 0, 0.8303], ["Ti", "2a", 0.8204, 0, 0.4572], ["N", "2a", 0.2541, 0, 0.8546], ["N", "2a", 0.4044, 0, 0.6183], ["N", "2a", 0.62, 0, 0.3696], ["N", "2a", 0.7781, 0, 0.1967]], "relaxed_in": "r²SCAN", "starting_structure": "a calculated one, made by putting other elements into a structure from the Materials Project or the Crystallography Open Database and relaxing it with the learned potential PET-OMat"}, "ground_state": {"method": "r²SCAN", "program": "dft", "energy_above_hull_meV_per_atom": 0, "magnetic_order": "none"}, "notes_on_the_results": {"notes": ["By Löwdin's projections, N1's p orbital along the axis of Vzz holds 1.60 electrons, and the two across it 1.63 each on average; N2's p orbital along the axis of Vzz holds 1.47 electrons, and the two across it 1.52 each on average; N4's p orbital along the axis of Vzz holds 1.51 electrons, and the two across it 1.54 each on average. These counts move charge from anions to cations, so they compare only between sites with like neighbours, and to about 0.03 electron. In our tests an imbalance of under 0.2 electron followed the gradient poorly.", "Where the asymmetry is near 1, Vzz's sign and axis say little."]}, "run_times": {"this_property": ["r²SCAN single point with electric field gradients (9 atoms, 375 k-points): 15 s on 4 vCPUs (AMD EPYC).", "r²SCAN single point (9 atoms, 375 k-points): 16 s on 4 vCPUs (AMD EPYC).", "Together these used 2.1 vCPU-minutes."]}}